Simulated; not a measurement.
{"formula": "SrCu2GeS4", "space_group": "C2", "property": "orbital make-up of the electronic states", "method": {"name": "r²SCAN, with Löwdin's projections of the states", "program": "our DFT code", "known_error": "In our tests on 61 crystals, our DFT code and VASP agreed within 0.05 eV on a centre and 1 point on a share nine times in ten, but another choice of orbitals often changes a share by 10 to 60% of itself, and typically moves a centre by 0.1 eV, or by 0.3 for an early metal's d and 0.7 for a metal's p."}, "notes": ["Our DFT code projects the states on free atoms' orbitals, made orthogonal by Löwdin's method, and our own script averages over energy, so counts and shares are approximate.", "A shell's centre is the mean energy of the middle 80% of its filled states, over all its element's atoms, and its marks are the means around their 10% and 90% points. Its count includes its share of the bonds, so a formally empty shell has one too.", "Energies are from the valence-band top, and states are counted down to −12 eV, or −17 for Ge 4s, Ge 4p and S 3p. A shell may have gaps between its marks, so its centre is a mean and needn't be a level. Weight in a distant band can pull a mark far out, and the centre too.", "The shares of the highest filled and the lowest empty state are means over any states that are degenerate with them. Those within 0.3 eV can differ, since a flatter band nearby can outweigh that state.", "The rest of the states lies in shells that aren't named, such as most elements' outer s, or in no orbital, as between the atoms. Most metals' empty p shells aren't projected on, so their neighbours' counts and shares take in part of that weight.", "The empty d shell of Sr is projected on for the shares, and not for the counts.", "The d shell of Sr is wide enough to take in part of the neighbours' states, so its weight in the filled states can be too high.", "The remaining notes are on the crystal's structure and ground state.", "r²SCAN puts Cu's and Ag's filled d levels too high, so such a compound's gap is typically 0.6 to 1.1 eV too narrow, and can close."], "structure": {"cell": {"a": 10.274, "b": 6.196, "c": 7.14, "beta": 131.76}, "sites": [["Sr", "2a", 0, 0, 0], ["Cu", "4c", 0.1915, 0.9521, 0.6235], ["Ge", "2b", 0, 0.5046, 0.5], ["S", "4c", 0.1649, 0.7196, 0.8349], ["S", "4c", 0.1693, 0.2846, 0.4922]], "relaxed_in": "r²SCAN", "starting_structure": "a calculated one from the Alexandria database"}, "values": {"filled_shells": {"Cu 3d": {"electrons_per_atom": 9.8, "centre_eV": -2.01, "lower_mark_eV": -3.8, "upper_mark_eV": -0.9}, "Ge 4s": {"electrons_per_atom": 1.2, "centre_eV": -10.99, "lower_mark_eV": -15.2, "upper_mark_eV": -6.4}, "Ge 4p": {"electrons_per_atom": 2.2, "centre_eV": null, "lower_mark_eV": null, "upper_mark_eV": -3.2}, "S 3p": {"electrons_per_atom": 4.9, "centre_eV": -3.81, "lower_mark_eV": -6.3, "upper_mark_eV": -1.2}}, "shares_within_0.3_eV_of_the_valence_band_top_percent": {"Cu 3d": 50, "S 3p": 41, "Ge 4p": 2, "Sr 4d": 1, "the rest": 6}, "shares_within_0.3_eV_of_the_conduction_band_bottom_percent": {"S 3p": 34, "Ge 4s": 31, "Sr 4d": 20, "Cu 3d": 6, "the rest": 10}, "shares_of_the_highest_filled_state_percent": {"Cu 3d": 47, "S 3p": 45, "Ge 4p": 2, "Sr 4d": 1, "the rest": 5}, "shares_of_the_lowest_empty_state_percent": {"Ge 4s": 31, "S 3p": 31, "Sr 4d": 23, "Cu 3d": 7, "the rest": 9}}, "ground_state": {"method": "r²SCAN", "program": "our DFT code", "energy_above_hull_meV_per_atom": 38, "magnetic_order": "none"}, "notes_on_the_results": {"notes": ["Part of Ge 4p lies far down, among the s bands, which pull its lower mark down to −13.8 eV, and can pull its centre too, which comes out at −7.51 eV, so neither is given as a value.", "The remaining notes are on the crystal's structure and ground state.", "The crystal lies 38 meV per atom above another structure of this formula, one from the Materials Project in space group P3_221."]}, "run_times": {"this_property": ["Our DFT code, r²SCAN single point with density of states, 2 runs (8 atoms, 6×6×6 k-mesh, 12×12×12 k-mesh for the density of states): 68 to 69 s each on 16 vCPUs (Intel Xeon).", "Of these, the runs added for the analysis of the shells (methods run: r²SCAN) used 18 vCPU-minutes.", "Of these, the runs added for the analysis of the band edges (methods run: r²SCAN) used 18 vCPU-minutes.", "A calculation may also rest on runs that weren't added for it."]}}